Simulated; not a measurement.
{"formula": "SrCa3Mg4", "space_group": "P4/mmm", "property": "relaxed structure and formation energy", "method": {"name": "r²SCAN", "program": "dft", "known_error": "On alloys and other crystals with few anions or none in our tests, it missed measured formation enthalpies by 0.05 eV per atom and volumes by 1.5% on average. Its competing phases and elements may have used any of our builds. Put on one zero, their energies agreed within 0.13 meV per atom in nine of ten, but about one magnetic run in fifty ended in another state."}, "notes": ["A learned potential took the relaxation's first steps, and DFT finished it. No distortion of lower symmetry was looked for, except any that an order of spins or orbitals brings, so the crystal may be unstable against one.", "The hull is built from a list of measured and predicted phases of these elements, in the same method. Most of those were relaxed by a learned potential and then loosely by DFT, which in a few left the potential's cell as it was.", "The states at the Fermi level are averaged over about 0.1 eV.", "A label such as Ca1 counts that element's sites, in the structure's order.", "The formation energy is relative to fcc Sr (ferromagnetic in r²SCAN, unlike the real metal; the moments lower that metal by about 8 meV per Sr atom), fcc Ca and hcp Mg.", "Our list of phases has no other structure of this formula, so none was compared."], "structure": {"cell": {"a": 5.719, "c": 7.997}, "sites": [["Sr", "1a", 0, 0, 0], ["Ca", "1b", 0, 0, 0.5], ["Ca", "1c", 0.5, 0.5, 0], ["Ca", "1d", 0.5, 0.5, 0.5], ["Mg", "4i", 0, 0.5, 0.2627]], "relaxed_in": "r²SCAN", "before_relaxation": {"source": "a calculated one from the Alexandria database", "space_group": "P4/mmm", "cell": {"a": 5.741, "c": 7.884}, "sites": [["Sr", "1a", 0, 0, 0], ["Ca", "1b", 0, 0, 0.5], ["Ca", "1c", 0.5, 0.5, 0], ["Ca", "1d", 0.5, 0.5, 0.5], ["Mg", "4i", 0, 0.5, 0.2614]]}}, "values": {"formation_energy_eV_per_atom": -0.065, "energy_above_hull_meV_per_atom": 35, "cohesive_energy_eV_per_atom": 1.93, "band_gap_eV": 0.0, "states_at_fermi_level_per_eV_per_atom": 0.84, "unenhanced_sommerfeld_coefficient_mJ_per_K2_per_mol_of_atoms": 1.99, "density_g_per_cm3": 1.94, "volume_Å3_per_atom": 32.7, "magnetic_order": "none", "dimensions_of_bonding": 3, "is_polar": false, "nearest_neighbours_Å": {"Ca–Mg": 3.43, "Sr–Mg": 3.55}, "neighbours": {"Sr": "8 Mg at 3.55 Å and 6 Ca (2 at 4.00 and 4 at 4.04 Å)", "Ca1": "8 Mg at 3.43 Å and 2 Sr at 4.00 Å", "Ca2": "8 Mg at 3.55 Å, 2 Ca at 4.00 Å and 4 Sr at 4.04 Å", "Ca3": "8 Mg at 3.43 Å and 6 Ca (2 at 4.00 and 4 at 4.04 Å)", "Mg": "6 Ca (4 at 3.43 and 2 at 3.55 Å) and 2 Sr at 3.55 Å"}, "shortest_distances_of_other_pairs_Å": {"Mg–Mg": 3.8}, "lowest_mixture_of_other_formulas": [{"formula": "CaMg2", "space_group": "P6_3/mmc", "share_of_atoms": 0.75, "formation_energy_eV_per_atom": -0.131, "structure_is_from": "the Materials Project"}, {"formula": "Sr2Ca", "space_group": "P-3m1", "share_of_atoms": 0.188, "formation_energy_eV_per_atom": -0.01, "structure_is_from": "our own calculations"}, {"formula": "Ca", "share_of_atoms": 0.062}], "energy_above_that_mixture_meV_per_atom": 35}, "notes_on_the_results": {"notes": ["No lower state came from starting with parallel or opposed spins."]}, "run_times": {"relaxation_and_ground_state": ["The learned potential PET-MAD, first guess at the structure, which DFT may not use (8 atoms): 12 s on 4 vCPUs (AMD EPYC).", "r²SCAN single point, 8 runs (8 atoms): from 4 s (108 k-points, light settings) to 13 s (360 k-points) on 4 vCPUs (AMD EPYC), summing to 67 s.", "r²SCAN single point, 2 runs (16 atoms, 54 k-points, spin-polarised, light settings): 8 to 9 s each on 16 vCPUs.", "r²SCAN relaxation (8 atoms, 150 k-points, 4 steps): 9 s on 4 vCPUs (AMD EPYC).", "r²SCAN single point with band energies (8 atoms, 245 k-points, bands at 90 k-points): 5 s on 16 vCPUs (AMD EPYC).", "Together these used 12 vCPU-minutes."]}}